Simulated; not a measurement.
{"formula": "ThS3", "space_group": "P2_1/m", "property": "spin–orbit splittings at the band edges", "method": {"name": "r²SCAN with spin–orbit coupling", "program": "dft", "known_error": "In our tests on 11 semiconductors with no atom heavier than tellurium, r²SCAN's split-off energies were typically 5% under the measured ones (in Carrier and Wei, arXiv:cond-mat/0403409), while its gaps are usually too narrow, and its spin splittings have had only one test against measurement (Sakano et al., arXiv:1205.3005)."}, "notes": ["The bands, and so the gap, were made self-consistent with spin–orbit coupling, with no atom moved.", "The crystal has an inversion, which with time reversal keeps every level twofold, so no band's spins are split.", "Coordinates of k are in the reciprocal axes of the conventional cell.", "The remaining notes are on the crystal's structure and ground state.", "The gap in r²SCAN+rVV10 is typically 20 to 30% too narrow, by our tests."], "structure": {"cell": {"a": 5.464, "b": 4.161, "c": 9.08, "beta": 97.36}, "sites": [["Th", "2e", 0.2154, 0.25, 0.3388], ["S", "2e", 0.0204, 0.25, 0.8372], ["S", "2e", 0.6392, 0.25, 0.8446], ["S", "2e", 0.7369, 0.25, 0.442]], "relaxed_in": "r²SCAN+rVV10", "starting_structure": "a calculated one from the Alexandria database"}, "values": {"r²SCAN_gap_without_the_coupling_eV": 2.23, "r²SCAN_gap_with_the_coupling_eV": 2.23, "valence_top_at": "near k = (0, 0.15, 0)", "conduction_bottom_at": "zone-boundary point k = (0.5, 0, 0)", "valence_spin_splitting_meV": 0, "valence_spin_splitting_coefficient_α_eV_Å": 0, "conduction_spin_splitting_meV": 0, "conduction_spin_splitting_coefficient_α_eV_Å": 0}, "ground_state": {"method": "r²SCAN+rVV10", "program": "dft", "energy_above_hull_meV_per_atom": 42, "magnetic_order": "none"}, "notes_on_the_results": {"notes": ["Without the coupling, neither edge is a threefold level that lies clear of the other bands, so no split-off energy is given."]}, "run_times": {"this_property": ["r²SCAN single point, 2 runs (8 atoms): 6 s (48 k-points) and 12 s (180 k-points) on 4 vCPUs (Intel Xeon).", "r²SCAN single point with band energies, 3 runs (8 atoms, 48 k-points): from 7 s (bands at 30 k-points) to 11 s (bands at 50 k-points) on 4 vCPUs, summing to 27 s.", "r²SCAN+SOC single point with band energies (8 atoms, 48 k-points, with a search for the band edges over many further k-points): 17 s on 16 vCPUs (Intel Xeon).", "Together these used 7.5 vCPU-minutes."]}}